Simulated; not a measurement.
{"formula": "Hf4C2SbAs", "space_group": "P-6m2", "property": "Bader charges", "method": {"name": "r²SCAN, with Bader's analysis of the density", "program": "our DFT code", "known_error": "In our tests on over 100 crystals, our DFT code's and VASP's mean charges of an element differed by 0.01 e in the median, and by about 0.3 e at most, in perchlorates, where our DFT code's match a calculation with all the electrons."}, "notes": ["Sites are numbered by element in the order of the structure's list, and are given only where an element's atoms differ by 0.05 e or more.", "A Bader charge is not an oxidation state: in a salt it's usually smaller, and in an alloy it also counts how the atoms share the space.", "Our own script averages the atoms' charges, and gives any maximum of the density on a bond between two like atoms of a non-metal or metalloid to those atoms.", "Electrons between the atoms, as in an electride, count as an atom's unless the density has a maximum there.", "The values leave out spin–orbit coupling."], "values": {"mean_charges_e": {"Hf": 1.77, "C": -2.25, "Sb": -1.1, "As": -1.47}, "charges_of_unlike_sites_e": {"Hf1": 1.84, "Hf2": 1.7}, "mean_basin_volumes_Å3": {"Hf": 13.0, "C": 14.9, "Sb": 27.8, "As": 22.9}}, "structure": {"cell": {"a": 3.423, "c": 13.058}, "sites": [["Hf", "2g", 0, 0, 0.3574], ["Hf", "2h", "1/3", "2/3", 0.1714], ["C", "2i", "2/3", "1/3", 0.2631], ["Sb", "1a", 0, 0, 0], ["As", "1d", "1/3", "2/3", 0.5]], "relaxed_in": "r²SCAN", "starting_structure": "a calculated one from the Open Quantum Materials Database"}, "ground_state": {"method": "r²SCAN", "program": "our DFT code", "energy_above_hull_meV_per_atom": 38, "magnetic_order": "none"}, "run_times": {"this_property": ["Our DFT code, r²SCAN single point with Bader charges (8 atoms, 900 k-points): 48 s on 4 vCPUs (AMD EPYC)."]}}